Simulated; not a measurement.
{"formula": "NaBiTe2", "space_group": "R-3m", "property": "refractive index and optical absorption", "method": {"name": "r²SCAN with spin–orbit coupling, by independent particles, with the shift that would give HSE06's gap without the coupling, and without excitons, local fields or phonons", "program": "dft", "known_error": "In our tests it missed 15 measured gaps of compounds of Tl, Pb or Bi by 0.4 eV on average, mostly too low, and eight refractive indices were 4% too high."}, "notes": ["Each transition is smeared by 0.1 eV, which limits how well an onset is placed.", "The remaining notes are on the crystal's structure and ground state.", "Without spin–orbit coupling, the gap in r²SCAN+rVV10 of a compound of Pb, Bi or Po can be far wider than the real one, as it is in PbTe and Bi₂Te₃.", "With spin–orbit coupling a gap in r²SCAN+rVV10 is usually too narrow, so it needn't be nearer the real one than the gap without."], "caution": "Some of these results are doubtful; see the notes after them.", "values": {"refractive_index_at_long_wavelengths": 3.97, "electronic_permittivity": 15.8, "refractive_index_at_589_nm": 4.5, "refractive_index_at_589_nm_by_polarisation": {"across c": 4.51, "along c": 4.54}, "birefringence_at_long_wavelengths": 0.644, "birefringence_at_589_nm": 0.027, "abbe_number": null, "onset_of_direct_absorption_at_1_per_μm_eV": 0.93, "onset_above_band_gap_eV": 0.12, "onset_of_direct_absorption_at_10_per_μm_eV": 1.23, "direct_absorption_at_589_nm_per_μm": 31, "efficiency_of_an_ideal_solar_cell_0.5_μm_thick_by_direct_absorption_percent": 24.7}, "structure": {"cell": {"a": 4.455, "c": 22.524}, "sites": [["Na", "3a", 0, 0, 0], ["Bi", "3b", 0, 0, 0.5], ["Te", "6c", 0, 0, 0.2468]], "relaxed_in": "r²SCAN+rVV10", "starting_structure": "a calculated one from the Materials Project"}, "ground_state": {"method": "r²SCAN+rVV10", "program": "dft", "energy_above_hull_meV_per_atom": 0, "magnetic_order": "none"}, "notes_on_the_results": {"notes": ["Every transition is moved up by 0.19 eV, which without the coupling would make the least direct gap 1.85 eV, as in HSE06. The coupling narrows r²SCAN's least direct gap by 0.93 eV, to 0.73 eV, which the shift makes 0.92 eV. It narrows r²SCAN's band gap by 0.78 eV, and the same change turns the 1.59 eV in HSE06 into 0.81 eV.", "Some polarisation reaches 1 per μm at 0.92 eV, and at 1.21 eV all of them do, a spread of 0.29 eV. By axis, it is first reached at 0.92 eV across c and 1.21 eV along c.", "Up to 8 eV, the mean ε₂, smoothed by 0.1 eV, has peaks of 26 at 2.6 eV, 17 at 3.8 eV and 3.4 at 5.8 eV.", "Light of 589 nm lies above the direct gap, so the index there is the real part of a complex one, which we haven't tested and which can change fast with the wavelength. The mean index rises by 0.3026 from 656 to 486 nm, for an Abbe number of 11.6, which doesn't count, since the crystal absorbs at or near those wavelengths.", "Sunlight (AM1.5G) offers 53.8 mA/cm² above the band gap of 0.81 eV, of which a film 500 nm thick on a mirror, with no reflection at its front, absorbs 51.0 by direct transitions. With only the radiative loss of a perfect absorber with that gap, a film's efficiency would be 24.7%.", "Without the coupling, by the same functional and shift, absorption would reach 1 per μm at 1.90 eV, which is 0.31 eV above its band gap of 1.59 eV; at 589 nm the absorption would be 12 per μm and the index 5.20; a film's efficiency would be 20.4%."]}, "run_times": {"this_property": ["r²SCAN single point, 2 runs (4 atoms): 4 s (75 k-points) and 4 s (338 k-points) on 4 vCPUs.", "r²SCAN single point with band energies, 3 runs (4 atoms, 75 k-points): from 3 s (bands at 29 k-points) to 9 s (bands at 69 k-points) on 4 vCPUs, summing to 18 s.", "HSE06 single point with band energies (4 atoms, 108 k-points, bands at 4 k-points): 10 s on 16 vCPUs (AMD EPYC).", "r²SCAN+SOC single point with band energies (4 atoms, 75 k-points, with a search for the band edges over many further k-points): 5 s on 16 vCPUs (AMD EPYC).", "r²SCAN+SOC single point with independent-particle optics (4 atoms, 256 k-points, 16,384-point k-mesh for the optics, 104 bands): 3.8 min on 16 vCPUs (AMD EPYC).", "r²SCAN single point with independent-particle optics (4 atoms, 256 k-points, 16,384-point k-mesh for the optics, 52 bands): 31 s on 16 vCPUs (AMD EPYC).", "r²SCAN single point with independent-particle optics (4 atoms, 196 k-points, 52 bands, k·p interpolation between the k-points): 26 s on 4 vCPUs (AMD EPYC).", "Together these used 76 vCPU-minutes."]}}